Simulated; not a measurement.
{"formula": "Pb2(CO3)F2", "space_group": "Pbcn", "property": "phonon spectrum", "method": {"name": "harmonic phonons by finite displacements in r²SCAN", "program": "The DFT code for the forces and phonopy 4.13 for the interpolation, with our own scripts for the force constants and sums", "known_error": "In our tests of r²SCAN on insulators without moments, the highest optical frequency at Γ, without any longitudinal shift, was typically 1.3% from the measured one (91 crystals) and the entropy at 298 K 1.2% (62), with nine in ten within about 6 and 4%, but one soft polar mode was 30% too low."}, "notes": ["The force constants are from frozen waves at 8 distinct wavevectors, on a superlattice that is at least 13 Å across.", "The LO–TO splitting is from Born charges and ε∞ found by perturbation theory with r²SCAN.", "The optical frequencies at Γ are without the shift of the longitudinal modes.", "The sums over the modes are given whether or not the crystal survives to each temperature, and leave out anharmonicity and thermal expansion.", "An instability between the calculated wavevectors could be missed, as could a weak one to a uniform strain.", "The Debye temperature is that of a Debye spectrum with the same mean frequency, and can lie far from the usual one, which rests on the sound waves.", "The dispersion's lines are in the reciprocal axes of the conventional cell, and run from Γ up to the wave that doubles the primitive cell. A point with * is interpolated, which is least sure for the lowest branches, and can make a real mode imaginary. At ζ = 0 the longitudinal modes have their shift for that direction. Only the lowest and the highest modes are listed, and … stands for the rest.", "Wavevectors q are in the reciprocal axes of the conventional cell.", "The vibrations are calculated without spin–orbit coupling, which can shift them with such heavy atoms.", "The remaining notes are on the crystal's structure and ground state.", "The gap in r²SCAN is typically 20 to 30% too narrow, by our tests.", "With spin–orbit coupling a gap in r²SCAN is usually too narrow, so it needn't be nearer the real one than the gap without."], "structure": {"cell": {"a": 8.074, "b": 8.341, "c": 6.83}, "sites": [["Pb", "8d", 0.1841, 0.1581, 0.0522], ["C", "4c", 0, 0.5188, 0.25], ["O", "4c", 0, 0.6731, 0.25], ["O", "8d", 0.1302, 0.4417, 0.1943], ["F", "8d", 0.1124, 0.1123, 0.3988]], "relaxed_in": "r²SCAN", "starting_structure": "a calculated one from the Materials Project"}, "values": {"has_imaginary_modes": false, "highest_frequency_cm-1": 1472, "optical_frequencies_at_gamma_cm-1": [39, 44, 46, 46, 51, 54, 55, 56, 61, 61, 64, 69, 73, 77, 79, 84, 85, 88, 89, 91, 92, 103, 104, 106, 107, 114, 116, 119, 120, 121, 122, 127, 130, 133, 136, 137, 143, 149, 151, 156, 158, 161, 161, 166, 167, 174, 178, 188, 196, 197, 213, 214, 214, 215, 220, 220, 221, 223, 240, 240, 241, 259, 280, 281, 288, 291, 295, 297, 315, 687, 692, 692, 692, 693, 694, 695, 697, 829, 829, 844, 845, 1070, 1071, 1072, 1073, 1383, 1386, 1391, 1398, 1398, 1415, 1432, 1448], "highest_longitudinal_frequency_at_gamma_cm-1": 1472, "frequencies_at_zone_boundary_cm-1": {"q = (0, 1/2, 0)": [31, 31, 34, 34, 42, 42, 46, 46, 57, 57, 64, 64, 68, 68, 74, 74, 77, 77, 83, 83, 85, 85, 88, 88, 95, 95, 109, 109, 114, 114, 115, 115, 119, 119, 133, 133, 133, 133, 144, 144, 153, 153, 161, 161, 163, 163, 179, 179, 187, 187, 194, 194, 199, 199, 210, 210, 215, 215, 235, 235, 237, 237, 259, 259, 274, 274, 287, 287, 292, 292, 313, 313, 689, 689, 694, 694, 694, 694, 695, 695, 829, 829, 844, 844, 1070, 1070, 1073, 1073, 1386, 1386, 1393, 1393, 1419, 1419, 1453, 1453], "q = (1/2, 0, 0)": [31, 31, 33, 33, 45, 45, 47, 47, 54, 54, 56, 56, 68, 68, 70, 70, 84, 84, 87, 87, 93, 93, 99, 99, 103, 103, 110, 110, 111, 111, 117, 117, 126, 126, 126, 126, 135, 135, 143, 143, 161, 161, 165, 165, 170, 170, 181, 181, 182, 182, 185, 185, 197, 197, 208, 208, 222, 222, 231, 231, 235, 235, 248, 248, 268, 268, 284, 284, 307, 307, 319, 319, 688, 688, 691, 691, 696, 696, 697, 697, 829, 829, 844, 844, 1070, 1070, 1072, 1072, 1391, 1391, 1394, 1394, 1423, 1423, 1456, 1456], "q = (1/2, 1/2, 0)": [37, 37, 38, 38, 41, 41, 46, 46, 54, 54, 56, 56, 66, 66, 70, 70, 87, 87, 88, 88, 91, 91, 96, 96, 99, 99, 105, 105, 113, 113, 114, 114, 120, 120, 134, 134, 136, 136, 149, 149, 153, 153, 158, 158, 162, 162, 185, 185, 189, 189, 194, 194, 197, 197, 210, 210, 221, 221, 225, 225, 234, 234, 256, 256, 262, 262, 289, 289, 301, 301, 320, 320, 690, 690, 691, 691, 695, 695, 697, 697, 829, 829, 844, 844, 1070, 1070, 1073, 1073, 1384, 1384, 1393, 1393, 1402, 1402, 1467, 1467], "q = (0, 0, 1/2)": [37, 37, 38, 38, 46, 46, 49, 49, 49, 49, 54, 54, 56, 56, 73, 73, 78, 78, 78, 78, 84, 84, 87, 87, 96, 96, 102, 102, 116, 116, 119, 119, 122, 122, 132, 132, 143, 143, 148, 148, 151, 151, 163, 163, 167, 167, 176, 176, 189, 189, 194, 194, 202, 202, 214, 214, 216, 216, 230, 230, 241, 241, 243, 243, 280, 280, 285, 285, 292, 292, 311, 311, 689, 689, 692, 692, 694, 694, 696, 696, 838, 838, 839, 839, 1071, 1071, 1072, 1072, 1385, 1385, 1397, 1397, 1411, 1411, 1430, 1430], "q = (1/2, 0, 1/2)": [41, 41, 41, 41, 43, 43, 43, 43, 54, 54, 54, 54, 62, 62, 62, 62, 79, 79, 79, 79, 90, 90, 90, 90, 106, 106, 106, 106, 112, 112, 112, 112, 130, 130, 130, 130, 143, 143, 143, 143, 158, 158, 158, 158, 173, 173, 173, 173, 181, 181, 181, 181, 210, 210, 210, 210, 225, 225, 225, 225, 243, 243, 243, 243, 278, 278, 278, 278, 310, 310, 310, 310, 690, 690, 690, 690, 696, 696, 696, 696, 838, 838, 838, 838, 1071, 1071, 1071, 1071, 1401, 1401, 1401, 1401, 1416, 1416, 1416, 1416], "q = (0, 1/2, 1/2)": [42, 42, 42, 42, 45, 45, 45, 45, 54, 54, 54, 54, 68, 68, 68, 68, 73, 73, 73, 73, 86, 86, 86, 86, 105, 105, 105, 105, 114, 114, 114, 114, 131, 131, 131, 131, 143, 143, 143, 143, 153, 153, 153, 153, 176, 176, 176, 176, 180, 180, 180, 180, 205, 205, 205, 205, 226, 226, 226, 226, 245, 245, 245, 245, 284, 284, 284, 284, 303, 303, 303, 303, 691, 691, 691, 691, 695, 695, 695, 695, 838, 838, 838, 838, 1071, 1071, 1071, 1071, 1393, 1393, 1393, 1393, 1419, 1419, 1419, 1419], "q = (1/2, 1/2, 1/2)": [43, 43, 43, 43, 48, 48, 48, 48, 51, 51, 51, 51, 64, 64, 64, 64, 81, 81, 81, 81, 91, 91, 91, 91, 100, 100, 100, 100, 113, 113, 113, 113, 126, 126, 126, 126, 142, 142, 142, 142, 160, 160, 160, 160, 167, 167, 167, 167, 183, 183, 183, 183, 209, 209, 209, 209, 223, 223, 223, 223, 248, 248, 248, 248, 280, 280, 280, 280, 307, 307, 307, 307, 691, 691, 691, 691, 695, 695, 695, 695, 838, 838, 838, 838, 1071, 1071, 1071, 1071, 1397, 1397, 1397, 1397, 1419, 1419, 1419, 1419]}, "dispersion_cm-1": {"(ζ, 0, 0)": {"ζ = 0": [0, 0, 0, 39, 44, 46, 46, 51, 54, 55, 56, 61, 61, 65, 69, 77, 78, "…", 1398, 1415, 1432, 1448, 1461], "ζ = 1/4*": [17, 18, 33, 40, 44, 45, 46, 47, 52, 53, 54, 60, 66, 67, 73, "…", 1397, 1417, 1429, 1451, 1460], "ζ = 1/2": [31, 31, 33, 33, 45, 45, 47, 47, 54, 54, 56, 56, 68, 68, 70, 70, 84, 84, 87, 87, 93, 93, 99, 99, 103, 103, 110, 110, 111, 111, "…", 1072, 1072, 1391, 1391, 1394, 1394, 1423, 1423, 1456, 1456]}, "(0, ζ, 0)": {"ζ = 0": [0, 0, 0, 39, 44, 46, 46, 51, 54, 55, 56, 61, 61, 64, 69, 73, 77, "…", 1397, 1398, 1432, 1448, 1472], "ζ = 1/4*": [17, 18, 31, 36, 43, 44, 51, 52, 53, 57, 59, 62, 63, 64, 68, "…", 1396, 1399, 1439, 1439, 1466], "ζ = 1/2": [31, 31, 34, 34, 42, 42, 45, 45, 57, 57, 63, 63, 68, 68, 74, 74, 77, 77, 83, 83, 85, 85, 88, 88, 95, 95, 109, 109, 114, 114, "…", 1073, 1073, 1386, 1386, 1393, 1393, 1419, 1419, 1453, 1453]}, "(0, 0, ζ)": {"ζ = 0": [0, 0, 0, 39, 44, 46, 47, 51, 54, 55, 56, 61, 61, 64, 69, 73, 77, "…", 1397, 1398, 1415, 1432, 1457], "ζ = 1/4*": [21, 21, 32, 42, 44, 45, 47, 47, 50, 55, 56, 59, 60, 63, 64, "…", 1399, 1401, 1418, 1425, 1448], "ζ = 1/2": [37, 37, 38, 38, 46, 46, 49, 49, 49, 49, 54, 54, 56, 56, 73, 73, 78, 78, 78, 78, 84, 84, 87, 87, 96, 96, 102, 102, 116, 116, "…", 1072, 1072, 1385, 1385, 1397, 1397, 1411, 1411, 1430, 1430]}}, "density_of_states": {"bin_width_cm-1": 100, "percent_of_modes": [26, 29, 17, 3, 0, 0, 8, 0, 4, 0, 4, 0, 0, 4, 5]}, "mean_frequency_cm-1": 365, "mean_frequency_by_element_cm-1": {"Pb": 75, "C": 974, "O": 458, "F": 210}, "debye_temperature_of_the_mean_frequency_K": 700, "widest_gap_cm-1": 354, "branch_groups": [{"branches": 72, "range_cm-1": [0, 333], "kinetic_energy_percent": {"F": 33, "Pb": 33, "O": 30}}, {"branches": 8, "range_cm-1": [687, 698], "kinetic_energy_percent": {"O": 93}}, {"branches": 4, "range_cm-1": [829, 845], "kinetic_energy_percent": {"C": 79, "O": 21}}, {"branches": 4, "range_cm-1": [1070, 1073], "kinetic_energy_percent": {"O": 100}}, {"branches": 8, "range_cm-1": [1380, 1472], "kinetic_energy_percent": {"C": 73, "O": 26}}], "zero_point_energy_meV_per_atom": 67.8, "vibrational_free_energy_meV_per_atom": {"50 K": 67, "100 K": 63, "200 K": 45, "298 K": 19, "600 K": -98, "1000 K": -307}, "vibrational_entropy_J_per_K_mol_atoms": {"50 K": 4.6, "100 K": 11.6, "200 K": 22.1, "298 K": 29.4, "600 K": 44.0, "1000 K": 55.8}, "isochoric_heat_capacity_J_per_K_mol_atoms": {"50 K": 7.2, "100 K": 12.9, "200 K": 17.2, "298 K": 19.2, "600 K": 22.4, "1000 K": 23.8}, "isochoric_specific_heat_at_298_K_J_per_g_K": 0.3, "mean_on_site_force_constant_N_per_m": {"Pb": 93, "C": 840, "O": 355, "F": 55}, "rms_displacement_along_one_axis_at_298_K_Å": {"Pb": 0.111, "C": 0.112, "O": 0.147, "F": 0.131}, "rms_displacement_along_one_axis_at_0_K_Å": {"Pb": 0.037, "C": 0.058, "O": 0.073, "F": 0.071}, "rms_displacement_by_axis_at_298_K_Å": {"Pb": {"a": 0.112, "b": 0.109, "c": 0.114}, "C": {"a": 0.121, "b": 0.102, "c": 0.114}, "O": {"a": 0.147, "b": 0.119, "c": 0.171}, "F": {"a": 0.118, "b": 0.142, "c": 0.13}}}, "ground_state": {"method": "r²SCAN", "program": "dft", "energy_above_hull_meV_per_atom": 0, "magnetic_order": "none"}, "notes_on_the_results": {"notes": ["The zone's boundary is listed only where a wave doubles the cell. The softest mode there has 90% of its kinetic energy on Pb. Pb moves furthest."]}, "run_times": {"this_property": ["r²SCAN single point (32 atoms, 32 k-points): 32 s on 4 vCPUs (AMD EPYC).", "r²SCAN single point, 114 runs: from 12 s (32 atoms, 32 k-points) to 74 s (64 atoms, 16 k-points) on 16 vCPUs, summing to 53 min.", "r²SCAN DFPT permittivity and Born charges with their ground state (32 atoms, 24 k-points, further k-points of its own for the field's response): 19 s on 16 vCPUs (AMD EPYC).", "phonopy, phonon spectrum and thermal properties from given force constants (32 atoms): 6 s on 4 vCPUs (AMD EPYC).", "phonopy, phonon density of states from given force constants (32 atoms): 3 s on 4 vCPUs (AMD EPYC).", "phonopy, phonon dispersion from given force constants (32 atoms): 2 s on 4 vCPUs (AMD EPYC).", "Together these used 14 vCPU-hours."]}}